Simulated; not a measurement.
{"formula": "RbZn2F6", "space_group": "P-31m", "property": "magnetocrystalline anisotropy and orbital moments", "method": {"name": "r²SCAN with spin–orbit coupling, by second variation with a local stand-in for r²SCAN's exchange–correlation kernel in the spins' response", "program": "dft", "known_error": "On 20 ferromagnetic metals in our tests, given their measured structures and orders, it had the measured easy direction for 15 and the anisotropy constant within a factor of two for 10, but another order can reverse its sign."}, "notes": ["These values belong to the calculated collinear order, which may well not be the real one, and another order would have others.", "The finest k-mesh has 2,352 points, with 89 empty bands and a smearing of 0.1 eV.", "The remaining notes are on the crystal's structure and ground state.", "Without a U, r²SCAN can turn an insulating oxide or halide with moments into a metal.", "r²SCAN can give a metal moments that are too large, or that the real one lacks, and can choose the wrong order."], "caution": "The crystal's structure or ground state is in some doubt; see the notes after the results.", "structure": {"cell": {"a": 5.289, "c": 6.062}, "sites": [["Rb", "1a", 0, 0, 0], ["Zn", "2d", "1/3", "2/3", 0.5], ["F", "6k", 0.3888, 0, 0.3174]], "relaxed_in": "r²SCAN", "starting_structure": "a calculated one from the Alexandria database"}, "values": {"anisotropy_constant_MJ_per_m3": null}, "ground_state": {"method": "r²SCAN", "program": "dft", "energy_above_hull_meV_per_atom": 42, "magnetic_order": "ferromagnetic", "kind_of_order_is_decided_in_this_method": false}, "notes_on_the_results": {"notes": ["None of the figures below is given as a value, since it is an oxide or a halide that comes out as a metal, which is often false and then spoils the anisotropy.", "Spin–orbit coupling is added to the collinear state by second variation. In r²SCAN the spin moments within atomic spheres are Zn 0.17, F 0.12 μB. The net spin moment gives μ₀M = 0.08 T.", "The easy axis comes out as c. Spins at right angles to it, along [1 −1 0], cost 0.0024 meV per magnetic atom more, so K = 0.0052 MJ/m³, to within about 0.0051 from the k-points and their smearing.", "Orbital moments within atomic spheres, in second variation, with the spins along c and then along [1 −1 0], and positive where parallel to the atom's spin: Zn 0.014 and 0.015 μB.", "The remaining notes are on the crystal's structure and ground state.", "The crystal lies 42 meV per atom above another structure of this formula, one built by analogy with a form of RbFe₂F₆, in space group Pnma.", "The magnetic order is undecided, since the lowest states are too close to rank with confidence.", "The Zn ions lie on a symmetry axis and, by a rough count from the net moment, may have their d level partly filled. Uniform strains that split it led to no clearly lower state, but no run started from a Jahn–Teller distortion that alternates from ion to ion. So r²SCAN could have missed a gap that needs such a distortion, or an order of the orbitals or charges."]}, "run_times": {"this_property": ["r²SCAN single point with force-theorem magnetic anisotropy (9 atoms, 294 k-points, spin-polarised): 65 s on 4 vCPUs (Intel Xeon).", "r²SCAN single point with force-theorem magnetic anisotropy (9 atoms, 294 k-points, 2,352-point k-mesh for the non-self-consistent bands, spin-polarised): 53 s on 16 vCPUs (Intel Xeon).", "pymatgen, Ewald sums of magnetic dipoles: 1 s on 4 vCPUs (AMD EPYC).", "Together these used 19 vCPU-minutes."]}}